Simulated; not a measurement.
{"formula": "CeAcS3", "space_group": "Pnma", "property": "magnetic ordering temperature, exchange couplings and magnons", "method": {"name": "r²SCAN linear response, with a classical Monte Carlo", "program": "The DFT code and UppASD 6.0.2", "known_error": "Our tests had too few crystals with such spins to give its error."}, "notes": ["These values belong to the calculated collinear order, which may well not be the real one, and another order would have others.", "The spins are turned slightly, with all the electrons free to relax, and the energy is mapped on E = −Σ J e·e over pairs of unit vectors, so a positive J favours parallel spins.", "The response is on a k-mesh of 32 points, with 412 empty bands and a smearing of 0.05 eV.", "The Curie–Weiss temperature is much rougher than an ordering temperature, and can have the wrong sign where couplings compete.", "With the same couplings, quantum spins S would have mean-field and Curie–Weiss temperatures (S + 1)/S times as large as these classical ones.", "The remaining notes are on the crystal's structure and ground state.", "r²SCAN leaves the 4f electron of trivalent Ce at the Fermi level, which can make an insulator a metal. A partly filled 4f shell has several states in r²SCAN, and a calculation can end in one that is up to 0.1 eV per atom above the lowest.", "Beside the open 4f shell of trivalent Ce, Eu or Yb, the gap in r²SCAN+rVV10 usually opens at the 4f levels, and was 4 to 8 times too narrow in our tests on five oxides.", "r²SCAN+rVV10 can choose the wrong magnetic order, or give one to a crystal that really has none."], "caution": "Some of these results are doubtful; see the notes after them.", "structure": {"cell": {"a": 7.664, "b": 4.226, "c": 15.959}, "sites": [["Ce", "4c", 0.2314, 0.25, 0.0439], ["Ac", "4c", 0.3567, 0.25, 0.7995], ["S", "4c", 0.1298, 0.25, 0.4399], ["S", "4c", 0.3512, 0.25, 0.216], ["S", "4c", 0.4874, 0.25, 0.6059]], "relaxed_in": "r²SCAN+rVV10", "starting_structure": "a calculated one from the Alexandria database"}, "values": {"neel_temperature_K": null}, "ground_state": {"method": "r²SCAN+rVV10", "program": "dft", "energy_above_hull_meV_per_atom": 0, "magnetic_order": "antiferromagnetic", "kind_of_order_is_decided_in_this_method": false}, "notes_on_the_results": {"notes": ["Because of the f moments of Ce, none of the figures below is given as a value.", "In this calculation it is an insulator, with a gap of 0.14 eV. That is judged on a k-mesh, between whose points so narrow a gap may close. Its spins are Ce 1.00 μB, with what they induce around them. Spin–orbit coupling is left out, and the functional describes the f moments of Ce badly, so what follows may be far from the truth.", "The chief couplings in meV, each with the first atom's number of such neighbours and how their spins lie: Ce–Ce −0.62 (2 at 4.23 Å, opposed), +0.18 (2 at 4.36 Å, half opposed), +0.14 (2 at 4.83 Å, half opposed), +0.01 (2 at 7.61 Å, parallel), +0.03 (2 at 7.69 Å, half opposed).", "All of one atom's couplings add up to: Ce +1.32 meV. In such a sum each counts as positive where it favours this order. The model fades them out between 7 and 14 Å, and each sum is of the faded ones, though the chief couplings are given whole. In the model, parallel spins lie 0.89 meV per spin above this order, with the structure held.", "Cooled in UppASD, the model ends in a spiral or canted state, 0.01 meV per spin below this order. That gain is 1.7% of the cooled state's energy. In that state the Ce–Ce pairs at 4.36 Å that are opposed in this order have a mean cosine of +0.10, and the Ce–Ce pairs at 4.36 Å that are parallel in this order have a mean cosine of +0.10.", "In a classical Monte Carlo (UppASD) the cooled state orders at 1.4 K, against 5.1 K in mean field. That state isn't the collinear order that was calculated. Couplings from small turns may not hold so far from the calculated order, so they suggest only that turning some spins would lower it. In one direction its order has next to no stiffness, since its layers or chains are hardly coupled or since couplings cancel, and a lone layer or chain of such spins never quite orders. So the Monte Carlo's figure is only an estimate: the temperature at which the order spreads across the finite sample that was simulated, or across one of its layers. Whether and where the real crystal orders would depend on its anisotropy and on quantum fluctuations, which are left out. The Curie–Weiss temperature is −1.8 K for these classical spins.", "In our tests this response put near neighbours' couplings up to about 4 meV too far in favour of the order that it started from. With couplings as weak as these, that can decide whether the order is stable, and raise its temperature and its magnons' energies and speeds.", "The remaining notes are on the crystal's structure and ground state.", "Learned potentials relaxed some other structures of this formula and put them higher, and DFT didn't calculate them, so one may still be lower.", "The magnetic order is undecided, since the states that were compared may fill their orbitals differently.", "The ground state's band edges weren't searched for again with spin–orbit coupling, so its gap with that may be too wide."]}, "run_times": {"this_property": ["r²SCAN single point (40 atoms, 16 k-points, spin-polarised, light settings): 1.9 min on 16 vCPUs (Intel Xeon).", "r²SCAN single point with exchange couplings (40 atoms, 32 k-points, spin-polarised): 33 min on 32 vCPUs (Intel Xeon).", "UppASD, classical Heisenberg Monte Carlo temperature scan with the model's ground state (8 spins and 360 couplings per cell, supercells of some thousands of spins): 72 s on 16 vCPUs (AMD EPYC).", "Together these used 18 vCPU-hours."]}}